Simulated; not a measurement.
{"formula": "SrSbO2Cl", "space_group": "Cmcm", "property": "electric field gradients and quadrupole couplings", "method": {"name": "r²SCAN", "program": "dft", "known_error": "In our tests on 74 crystals, 83 quadrupole couplings of various elements lay typically 10% from the measured ones, and within 25% four times in five, though small ones can be far off."}, "notes": ["The gradients are for atoms at rest. Vzz is the tensor's principal value of largest size. A coupling is the size of eQVzz/h, for the isotope's tabulated quadrupole moment Q (Stone, IAEA, INDC(NDS)-0833, 2021).", "Spin–orbit coupling is left out, which can move the gradients at and beside Sb. In our tests it moved some heavy elements' by next to nothing, and Bi's in Bi₂Se₃ by over half.", "The remaining notes are on the crystal's structure and ground state.", "The gap in r²SCAN is typically 20 to 30% too narrow, by our tests."], "values": {"sites": {"Sr": {"Vzz_1e21_V_per_m2": 1.26, "asymmetry": 0.02, "isotope": "87Sr", "quadrupole_coupling_size_MHz": 9.31, "highest_NQR_line_MHz": 1.55}, "Sb": {"Vzz_1e21_V_per_m2": -30.8, "asymmetry": 0.22, "isotope": "121Sb", "quadrupole_coupling_size_MHz": 404, "highest_NQR_line_MHz": 120}, "O": {"Vzz_1e21_V_per_m2": 6.43, "asymmetry": 0.71, "isotope": "17O", "quadrupole_coupling_size_MHz": 3.98, "highest_NQR_line_MHz": 1.1}, "Cl": {"Vzz_1e21_V_per_m2": -0.83, "asymmetry": 0.21, "Vzz_axis": "along b", "isotope": "35Cl", "quadrupole_coupling_size_MHz": 1.65, "highest_NQR_line_MHz": 0.829}}}, "structure": {"cell": {"a": 5.672, "b": 12.153, "c": 5.459}, "sites": [["Sr", "4c", 0, 0.1216, 0.25], ["Sb", "4c", 0, 0.4248, 0.25], ["O", "8e", 0.2753, 0, 0], ["Cl", "4c", 0, 0.7563, 0.25]], "relaxed_in": "r²SCAN", "starting_structure": "a calculated one, made by putting other elements into a structure from the Materials Project or the Crystallography Open Database and relaxing it with the learned potential PET-OMat"}, "ground_state": {"method": "r²SCAN", "program": "dft", "energy_above_hull_meV_per_atom": 0, "magnetic_order": "none"}, "notes_on_the_results": {"notes": ["By Löwdin's projections, Cl's p orbital along the axis of Vzz holds 1.85 electrons, and the two across it 1.84 each on average. These counts move charge from anions to cations, so they compare only between sites with like neighbours, and to about 0.03 electron. In our tests an imbalance of under 0.2 electron followed the gradient poorly."]}, "run_times": {"this_property": ["r²SCAN single point with electric field gradients (10 atoms, 200 k-points): 16 s on 4 vCPUs (Intel Xeon).", "r²SCAN single point (10 atoms, 200 k-points): 30 s on 4 vCPUs (Intel Xeon).", "Together these used 3.1 vCPU-minutes."]}}